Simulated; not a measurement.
{"formula": "Sc2Ni9Sn", "space_group": "P4/mmm", "property": "plasma frequency and Fermi velocity", "method": {"name": "r²SCAN", "program": "The DFT code and BoltzTraP2 26.3.1", "known_error": "In our tests on 28 metals, its plasma frequencies missed the measured ones by 13% in the median and were mostly too high, most of all in the magnets Fe and FeSn, at 1.7 and 2.6 times the measured."}, "notes": ["BoltzTraP2 interpolated the bands from 355 irreducible k-points. The sums over the Fermi surface are at 300 K, without spin–orbit coupling. The plasma frequency is Drude's, unscreened. All electrons are taken to have one mean free path λ, which isn't calculated. Correlations that make electrons heavier are left out.", "These are the figures of the magnetic order that is given, and can change much with that order."], "caution": "The crystal's structure or ground state is in some doubt; see the notes after the results.", "structure": {"cell": {"a": 3.688, "c": 10.982}, "sites": [["Sc", "2g", 0, 0, 0.3341], ["Ni", "1c", 0.5, 0.5, 0], ["Ni", "2e", 0, 0.5, 0.5], ["Ni", "2h", 0.5, 0.5, 0.3314], ["Ni", "4i", 0, 0.5, 0.1667], ["Sn", "1a", 0, 0, 0]], "relaxed_in": "r²SCAN", "starting_structure": "a calculated one from the Alexandria database"}, "values": {"plasma_frequency_eV": 2.81, "rms_fermi_velocity_1e5_m_per_s": 2.2, "resistivity_times_mean_free_path_1e-16_ohm_m2": 18.0, "lowest_plasma_frequency_eV": 2.4, "highest_plasma_frequency_eV": 2.99, "resistivity_times_mean_free_path_along_best_axis_1e-16_ohm_m2": 15.7, "resistivity_times_mean_free_path_along_worst_axis_1e-16_ohm_m2": 25.3, "spin_polarisation_of_current_percent": 5}, "ground_state": {"method": "r²SCAN", "program": "dft", "energy_above_hull_meV_per_atom": 41, "magnetic_order": "ferromagnetic", "kind_of_order_is_decided_in_this_method": false}, "notes_on_the_results": {"notes": ["The plasma frequency is 2.99 eV in the ab plane and 2.40 along c, with a root mean square of 2.81.", "The resistivity times λ is 15.7 × 10⁻¹⁶ Ω m² in the ab plane and 25.3 along c, with a harmonic mean of 18.0.", "The mean plasma frequency is 2.03 eV for the majority spin and 1.94 eV for the minority spin, which add in squares. In these sums the two spins have 0.08 and 0.69 states per eV and atom, with root-mean-square velocities of 4.91 and 1.60 × 10⁵ m/s. With one relaxation time, the current's spin polarisation is 5%, in favour of the majority spin.", "The remaining notes are on the crystal's structure and ground state.", "The magnetic order is undecided, since the lowest states are too close to rank with confidence. DFT often gives a metal weak moments that the real one lacks, so this one's may not be real."]}, "run_times": {"this_property": ["r²SCAN single point with band energies, 5 runs (12 atoms, 784 k-points, spin-polarised): from 31 s (bands at 60 k-points) to 76 s (bands at 320 k-points) on 16 vCPUs (Intel Xeon), summing to 4.0 min.", "BoltzTraP2, band interpolation and Boltzmann transport, 3 runs (12 atoms): from 5 s (20 bands, 60 irreducible k-points) to 7 s (22 bands, 355 irreducible k-points) on 4 vCPUs (AMD EPYC), summing to 18 s.", "Together these used 65 vCPU-minutes."]}}